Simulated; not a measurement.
{"formula": "Ba2SrS3", "space_group": "Immm", "property": "Seebeck coefficient against doping and temperature", "of": {"carriers": "holes"}, "method": {"name": "Boltzmann equation at a constant relaxation time, on r²SCAN's bands with spin–orbit coupling and without rVV10", "program": "The DFT code and BoltzTraP2 26.3.1", "known_error": "In our only tests with gaps over 1 eV in r²SCAN, on three oxides and TiCoSb, whose gaps reach 2.2 eV, it fell short of all 14 measured coefficients, typically by a third."}, "notes": ["BoltzTraP2 interpolated the bands from 365 k-points that symmetry leaves distinct, and misses further points near the edges by about 1 meV.", "Each mass is that of one parabolic band with as many holes and the same conductivity or Seebeck coefficient.", "The values without an axis are for grains of all orientations side by side.", "While one sign of carrier conducts, the coefficient depends on how the relaxation time changes with energy, and not on its length. The second set of values has scattering in proportion to the density of states, which in doped crystals missed measurements by more, nearly always falling short, and sometimes had the wrong sign.", "Doping only moves the Fermi level in the static crystal's bands, which is crude at 10²¹ per cm³. Phonon drag and polarons are left out, and whether the crystal can be so doped or so heated isn't calculated.", "The remaining notes are on the crystal's structure and ground state.", "The gap in r²SCAN+rVV10 is typically 20 to 30% too narrow, by our tests."], "caution": "Some of these results are doubtful; see the notes after them.", "values": {"net_doping_per_cm3": [1e+18, 1e+19, 1e+20, 1e+21], "seebeck_coefficient_microvolt_per_K": {"300 K": [590, 394, 218, 114], "600 K": [743, 545, 352, 184], "900 K": [810, 612, 415, 228]}, "seebeck_coefficient_with_scattering_by_density_of_states_microvolt_per_K": {"300 K": [491, 296, 122, 32], "600 K": [618, 420, 229, 85], "900 K": [699, 501, 306, 135]}, "seebeck_coefficient_by_axis_microvolt_per_K": {"a": {"300 K": [589, 393, 212, 106], "600 K": [735, 537, 344, 179], "900 K": [804, 606, 409, 223]}, "b": {"300 K": [594, 399, 227, 123], "600 K": [754, 556, 363, 191], "900 K": [820, 622, 424, 235]}, "c": {"300 K": [586, 389, 209, 106], "600 K": [730, 532, 340, 175], "900 K": [799, 600, 404, 217]}}, "conductivity_over_relaxation_time_1e18_per_ohm_m_s": {"300 K": [0.027, 0.27, 2.6, 22], "600 K": [0.022, 0.22, 2.2, 20], "900 K": [0.019, 0.19, 1.9, 18]}, "conductivity_over_relaxation_time_by_axis_1e18_per_ohm_m_s": {"a": {"300 K": [0.023, 0.23, 2.2, 18], "600 K": [0.019, 0.19, 1.8, 16], "900 K": [0.015, 0.15, 1.5, 14]}, "b": {"300 K": [0.035, 0.34, 3.3, 33], "600 K": [0.031, 0.31, 3.1, 30], "900 K": [0.028, 0.28, 2.8, 26]}, "c": {"300 K": [0.023, 0.22, 2.1, 17], "600 K": [0.017, 0.17, 1.7, 15], "900 K": [0.014, 0.14, 1.4, 13]}}, "fermi_level_below_the_valence_band_top_eV": {"300 K": [-0.1, -0.04, 0.03, 0.14], "600 K": [-0.29, -0.17, -0.04, 0.1], "900 K": [-0.51, -0.33, -0.15, 0.05]}, "conductivity_mass_in_electron_masses": {"300 K": [1.1, 1.1, 1.1, 1.3], "600 K": [1.3, 1.3, 1.3, 1.4], "900 K": [1.5, 1.5, 1.5, 1.6]}, "seebeck_mass_in_electron_masses": {"300 K": [2.1, 2.1, 2.4, 4.2], "600 K": [3.4, 3.5, 3.6, 4.2], "900 K": [3.9, 3.9, 3.9, 4.1]}, "highest_power_factor_over_relaxation_time_1e10_W_per_m_K2_s": {"300 K": 29, "600 K": 69, "900 K": 92}, "doping_at_that_power_factor_per_cm3": {"300 K": 1e+21, "600 K": 1e+21, "900 K": 1e+21}, "seebeck_coefficient_at_that_power_factor_microvolt_per_K": {"300 K": 114, "600 K": 184, "900 K": 228}, "gap_of_these_bands_eV": 2.58}, "structure": {"cell": {"a": 4.422, "b": 6.285, "c": 13.319}, "sites": [["Ba", "4i", 0, 0, 0.3328], ["Sr", "2a", 0, 0, 0], ["S", "2d", 0.5, 0, 0.5], ["S", "4j", 0.5, 0, 0.1579]], "relaxed_in": "r²SCAN+rVV10", "starting_structure": "a calculated one from the Alexandria database"}, "ground_state": {"method": "r²SCAN+rVV10", "program": "dft", "energy_above_hull_meV_per_atom": 17, "magnetic_order": "none"}, "notes_on_the_results": {"notes": ["The bands have a gap of 2.58 eV, against a gap of 2.62 eV without spin–orbit coupling.", "Within 0.3 eV of their top, the valence bands have maxima at Γ (one valley, shared by 2 bands), at the zone-boundary point k = (0.5, 0, 0.5) (2 valleys, 0.11 eV lower), at Γ (one valley, 0.13 eV lower), at a point near k = (0.31, 0, 1) (2 valleys, 0.18 eV lower) and further off at other points. Here k is in the reciprocal axes of the conventional cell. Valleys with a barrier of under 15 meV between them count as one.", "The highest power factor is sought among the dopings of 10¹⁷ to 10²¹ per cm³ that give the coefficient the carriers' own sign, and leave the Fermi level within 0.5 eV of the gap. At 300, 600 and 900 K it is still rising at one of those limits.", "The remaining notes are on the crystal's structure and ground state.", "Another structure of this formula, one from OQMD in space group P-3m1, lies 5 meV per atom below the crystal."]}, "run_times": {"this_property": ["r²SCAN single point, 2 runs (6 atoms): 6 s (48 k-points) and 9 s (192 k-points) on 4 vCPUs (AMD EPYC).", "r²SCAN single point with band energies, 2 runs (6 atoms, 48 k-points): 10 s (bands at 78 k-points) and 10 s (bands at 32 k-points) on 4 vCPUs (AMD EPYC).", "r²SCAN+SOC single point with band energies, 3 runs (6 atoms, 48 k-points): from 9 s (bands at 42 k-points) to 23 s (bands at 202 k-points) on 16 vCPUs (Intel Xeon), summing to 54 s.", "BoltzTraP2, band interpolation and Boltzmann transport (6 atoms, 11 bands, 365 irreducible k-points): 5 s on 4 vCPUs (AMD EPYC).", "BoltzTraP2, band interpolation and search for valleys (6 atoms, 11 bands, 365 irreducible k-points): 3 s on 4 vCPUs (AMD EPYC).", "Together these used 17 vCPU-minutes."]}}